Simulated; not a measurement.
{"formula": "Fe2GaO4", "space_group": "C2/c", "property": "refractive index and optical absorption", "method": {"name": "r²SCAN+U by independent particles, moved to HSE06's gap, without excitons, local fields, phonons or spin–orbit coupling", "program": "dft", "known_error": "We have no test on magnets, and in our tests on 54 other crystals with direct gaps over 1.2 eV, it missed the refractive index measured below the gap by 3% on average."}, "notes": ["In a magnet one shift for all transitions is crude, and those within an ion's own shell, which colour many such crystals, are missing.", "The onsets share the error of HSE06's gap. In our tests on 44 magnetic insulators of 3d metals, HSE06 missed the measured gap, mostly an edge of absorption, by 0.7 eV on average, and was usually too wide.", "The remaining notes are on the crystal's structure and ground state.", "In our tests on oxides, the gap in r²SCAN with a U missed measured ones by 0.5 eV on average, and was about as often too wide as too narrow.", "r²SCAN+U can choose the wrong magnetic order, or give one to a crystal that really has none.", "With a U, an order of the d orbitals can distort a crystal far more than it really does."], "caution": "Some of these results are doubtful; see the notes after them.", "values": {"refractive_index_at_long_wavelengths": 2.33, "electronic_permittivity": 5.45, "refractive_index_at_589_nm": 2.12, "refractive_index_at_589_nm_by_polarisation": {"along b": 2.03, "nearly perpendicular to the ab plane": 2.03, "at 4° from a": 2.29}, "birefringence_at_long_wavelengths": 0.269, "birefringence_at_589_nm": 0.263, "abbe_number": null, "onset_of_direct_absorption_at_1_per_μm_eV": 1.15, "onset_above_band_gap_eV": 0.07, "onset_of_direct_absorption_at_10_per_μm_eV": 1.2, "direct_absorption_at_589_nm_per_μm": 1.8, "efficiency_of_an_ideal_solar_cell_0.5_μm_thick_by_direct_absorption_percent": 29.2}, "structure": {"cell": {"a": 8.363, "b": 8.454, "c": 5.87, "beta": 134.17}, "sites": [["Fe", "4a", 0, 0, 0], ["Fe", "4c", 0.25, 0.25, 0], ["Ga", "4e", 0, 0.3821, 0.25], ["O", "8f", 0.0007, 0.2532, 0.5115], ["O", "8f", 0.2478, 0.0099, 0.0019]], "relaxed_in": "r²SCAN+U (U = 2.5 eV on Fe)", "starting_structure": "a calculated one from the Open Quantum Materials Database"}, "ground_state": {"method": "r²SCAN+U", "program": "dft", "energy_above_hull_meV_per_atom": 15, "magnetic_order": "antiferromagnetic"}, "notes_on_the_results": {"notes": ["Every transition is moved up by 0.39 eV, which makes the least direct gap 1.15 eV, as in HSE06. The band gap in HSE06 is 1.07 eV, and without phonons nothing is absorbed between the two.", "The transition across r²SCAN+U's least direct gap is weak: its Kane energy 2|p|²/m is 0.01 eV, as a mean over polarisations. No transition at that point up to 3.0 eV higher has a mean Kane energy of 1 eV. But absorption is strong just above that gap, so the transition across the least direct gap doesn't describe the edge.", "Some polarisation reaches 1 per μm at 1.15 eV, and at 1.37 eV all of them do, a spread of 0.22 eV. The first polarisation lies nearly perpendicular to the ab plane and the last at 8° from a, 78° apart.", "Up to 8 eV, the mean ε₂, smoothed by 0.1 eV, has peaks of 4.2 at 1.4 eV, 1.2 at 2.5 eV, 4.1 at 5.2 eV and 3.7 at 7.1 eV.", "Light of 589 nm lies above the direct gap, so the index there is the real part of a complex one, which we haven't tested and which can change fast with the wavelength. The mean index rises by 0.2100 from 656 to 486 nm, for an Abbe number of 5.4, which doesn't count, since the crystal absorbs at or near those wavelengths.", "Sunlight (AM1.5G) offers 44.7 mA/cm² above the band gap of 1.07 eV, of which a film 500 nm thick on a mirror, with no reflection at its front, absorbs 40.6 by direct transitions. With only the radiative loss of a perfect absorber with that gap, a film's efficiency would be 29.2%.", "The remaining notes are on the crystal's structure and ground state.", "The crystal's structure is within 0.1 Å of space group Imma.", "The crystal's relaxation began in space group Fd-3m with 14 atoms in the primitive cell, and didn't keep that symmetry."]}, "run_times": {"this_property": ["HSE06 single point with band energies, 2 runs (28 atoms, 30 k-points, bands at 4 k-points, spin-polarised): 87 s to 1.8 min each on 16 vCPUs (AMD EPYC).", "PBEsol+U single point, 2 runs (28 atoms, 8 k-points, spin-polarised): 16 to 18 s each on 4 vCPUs (AMD EPYC).", "PBEsol+U search for the lowest filling of the orbitals (28 atoms, 8 k-points, spin-polarised, light settings): 58 s on 4 vCPUs (AMD EPYC).", "r²SCAN+U single point with independent-particle optics (28 atoms, 192 k-points, 249 bands, k·p interpolation between the k-points, spin-polarised): 3.6 min on 16 vCPUs (AMD EPYC).", "r²SCAN+U single point with independent-particle optics (28 atoms, 192 k-points, 1 k-point for the optics, 75 empty bands, spin-polarised): 8.2 min on 16 vCPUs (AMD EPYC).", "Together these used 4.1 vCPU-hours."]}}